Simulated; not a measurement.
{"formula": "ZrIrP", "space_group": "P2_1/m", "property": "electric field gradients and quadrupole couplings", "method": {"name": "r²SCAN", "program": "dft", "known_error": "These runs use's own PAW data, which differ from the ground state's."}, "notes": ["The gradients are for atoms at rest. Vzz is the tensor's principal value of largest size. A coupling is the size of eQVzz/h, for the isotope's tabulated quadrupole moment Q (Stone, IAEA, INDC(NDS)-0833, 2021). A site's number counts its element's sites in the structure's order.", "Spin–orbit coupling is left out, which can move the gradients at and beside Ir. In our tests it moved some heavy elements' by next to nothing, and Bi's in Bi₂Se₃ by over half."], "caution": "The crystal's structure or ground state is in some doubt; see the notes after the results.", "values": {"sites": {"Zr1": {"Vzz_1e21_V_per_m2": -6.32, "asymmetry": 0.17, "isotope": "91Zr", "quadrupole_coupling_size_MHz": 26.9, "highest_NQR_line_MHz": 8.02}, "Zr2": {"Vzz_1e21_V_per_m2": -2.92, "asymmetry": 0.01, "isotope": "91Zr", "quadrupole_coupling_size_MHz": 12.4, "highest_NQR_line_MHz": 3.72}, "Zr3": {"Vzz_1e21_V_per_m2": -5.19, "asymmetry": 0.47, "isotope": "91Zr", "quadrupole_coupling_size_MHz": 22.1, "highest_NQR_line_MHz": 6.37}, "Ir1": {"Vzz_1e21_V_per_m2": 3.62, "asymmetry": 0.73, "Vzz_axis": "at 55° to its shortest bond (to P)", "isotope": "191Ir", "quadrupole_coupling_size_MHz": 71.3, "highest_NQR_line_MHz": 38.7}, "Ir2": {"Vzz_1e21_V_per_m2": 4.73, "asymmetry": 0.19, "Vzz_axis": "at 61° to its shortest bond (to P)", "isotope": "191Ir", "quadrupole_coupling_size_MHz": 93.3, "highest_NQR_line_MHz": 46.9}, "Ir3": {"Vzz_1e21_V_per_m2": 5.76, "asymmetry": 0.4, "Vzz_axis": "at 53° to its shortest bond (to P)", "isotope": "191Ir", "quadrupole_coupling_size_MHz": 114, "highest_NQR_line_MHz": 58.3}, "P1": {"Vzz_1e21_V_per_m2": -4.2, "asymmetry": 0.25}, "P2": {"Vzz_1e21_V_per_m2": -2.65, "asymmetry": 0.21}, "P3": {"Vzz_1e21_V_per_m2": 3.28, "asymmetry": 0.39}}}, "structure": {"cell": {"a": 6.476, "b": 3.875, "c": 11.076, "beta": 90.44}, "sites": [["Zr", "2e", 0.0255, 0.25, 0.2113], ["Zr", "2e", 0.5287, 0.25, 0.1194], ["Zr", "2e", 0.6529, 0.25, 0.4212], ["Ir", "2e", 0.0172, 0.25, 0.5922], ["Ir", "2e", 0.1475, 0.25, 0.9582], ["Ir", "2e", 0.6338, 0.25, 0.7074], ["P", "2e", 0.2387, 0.25, 0.4171], ["P", "2e", 0.269, 0.25, 0.7505], ["P", "2e", 0.7605, 0.25, 0.9177]], "relaxed_in": "r²SCAN", "starting_structure": "a calculated one from the Alexandria database"}, "ground_state": {"method": "r²SCAN", "program": "dft", "energy_above_hull_meV_per_atom": 20, "magnetic_order": "none"}, "notes_on_the_results": {"notes": ["By Löwdin's projections in the DFT code, Ir1's d orbitals hold 8.11 electrons, and dxy + dx²−y² − (dxz + dyz)/2 − dz² is +0.08, with z along the axis of Vzz; Ir2's d orbitals hold 8.11 electrons, and dxy + dx²−y² − (dxz + dyz)/2 − dz² is −0.02, with z along the axis of Vzz; Ir3's d orbitals hold 8.10 electrons, and dxy + dx²−y² − (dxz + dyz)/2 − dz² is +0.09, with z along the axis of Vzz. These counts move charge from anions to cations, so they compare only between sites with like neighbours, and to about 0.03 electron. A positive imbalance makes Vzz more positive, but uneven p orbitals, which aren't counted, often outweigh it.", "The gradient at Ir1, Ir2 and Ir3 is less sure than the known error says.", "At Zr1, Zr2, Zr3, P1, P2 and P3, a coarser mesh of k-points may change the gradient by up to a quarter, or by 0.04 × 10²¹ V/m² where it is small.", "The remaining notes are on the crystal's structure and ground state.", "The crystal lies 20 meV per atom above another structure of this formula, one built by analogy with a form of ZrRhP, in space group Pnma."]}, "run_times": {"this_property": ["r²SCAN single point with electric field gradients (18 atoms, 672 k-points): 34 s on 16 vCPUs (AMD EPYC).", "r²SCAN single point with electric field gradients on a coarser k-mesh as a check (18 atoms, 324 k-points): 88 s on 4 vCPUs (Intel Xeon).", "r²SCAN single point (18 atoms, 324 k-points): 13 s on 16 vCPUs (AMD EPYC).", "Together these used 18 vCPU-minutes."]}}